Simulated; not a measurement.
{"formula": "LaMgRhSn2", "space_group": "P4/nmm", "property": "optical response and colour of a metal", "method": {"name": "r²SCAN", "program": "dft", "known_error": "In our tests on 21 metals, its reflectance near 633 nm missed the measured one by 4 percentage points in the median, but by 19 to 28 in copper, TiN and AuAl₂, and in an earlier test by 38 in VN."}, "notes": ["The spectrum is that of independent particles, without local fields or spin–orbit coupling. The free electrons' damping isn't calculated, but taken as 0.1 eV. The transitions between bands are smeared by 0.1 eV, and their lifetimes, which would smooth peaks and dips, are left out.", "A reflectance is a flat surface's at normal incidence, and the colour is that of its mirror reflection in daylight. They and ε are means over polarisations. The film is free-standing and has that mean ε, and the sunlight is AM1.5G. The sphere is far smaller than the wavelength, and a value for a range is a mean over photon energy.", "r²SCAN misplaces the f levels of La, so the transitions from or to them are unreliable.", "The lowest plasmon is taken as the first energy at which ε₁ rises through zero with an ε₂ under 2, or under 5 if that zero is sharp. The strongest peak of energy loss can lie far higher. Over 8 eV ε₁ often grazes zero, so the plasmon can be many eV wide, and another zero could have counted. Its energy hasn't been tested against measurement."], "structure": {"origin_choice": 2, "cell": {"a": 4.575, "c": 11.58}, "sites": [["La", "2c", 0.25, 0.25, 0.275], ["Mg", "2a", 0.75, 0.25, 0], ["Rh", "2c", 0.25, 0.25, 0.6164], ["Sn", "2b", 0.75, 0.25, 0.5], ["Sn", "2c", 0.25, 0.25, 0.8407]], "relaxed_in": "r²SCAN", "starting_structure": "a guess, made by putting other elements into another crystal's structure, and relaxing or resizing it with learned potentials"}, "values": {"unscreened_plasma_energy_of_free_electrons_eV": 4.05, "least_unscreened_plasma_energy_over_polarisations_eV": 2.3, "polarisation_of_plasmon_and_onset": "across c", "lowest_plasmon_eV": 12.65, "interband_onset_eV": null, "reflectance_percent": {"450 nm": 45, "550 nm": 51, "633 nm": 54, "650 nm": 54}, "permittivity_at_633_nm": {"ε1": -0.81, "ε2": 20}, "interband_ε2": {"0.5 eV": 26, "0.75 eV": 16, "1 eV": 17, "1.25 eV": 19, "1.5 eV": 23, "2 eV": 19, "3 eV": 11, "5 eV": 6.9}, "plasmonic_quality_−ε1/ε2_at_633_nm": 0.04, "colour_CIELAB": {"L*": 77, "a*": 2, "b*": 6, "C*": 6}, "sunlight_absorbed_by_an_opaque_piece_percent": 47, "daylight_through_a_10_nm_film_percent": 29, "width_of_hyperbolic_range_eV": 0.0, "absorption_of_a_small_sphere_in_water_um2_per_um3": {"400 to 700 nm": 18, "700 to 1350 nm": 6.3}, "mean_interband_ε2_from_800_to_2500_nm": 19}, "ground_state": {"method": "r²SCAN", "program": "dft", "energy_above_hull_meV_per_atom": 0, "magnetic_order": "none"}, "notes_on_the_results": {"notes": ["The free electrons' plasma energy is 4.05 eV (4.7 across c and 2.3 along c). The plasmon is given for light polarised across c, where the crystal conducts best. That polarisation's ε₁ first rises through zero at 1.07 eV, but with an ε₂ of 12 that is too damped to count as a plasmon. The lowest zero that is sharp, or has little loss, is the plasmon at 12.65 eV.", "Up to 8 eV, the mean ε₂ of the transitions between bands has a local peak of 23 at 1.6 eV. For light polarised across c, the ε₂ of the transitions between bands is already over 1 at 0.3 eV, the lowest energy that is looked at, so no onset is given. A clear window, in which it stays under 1 just above the plasmon, is looked for only where the plasmon lies under 5 eV.", "At 633 nm, depending on the polarisation, it reflects 54% across c and 56% along c, a contrast of 2 points.", "The absorption of a small sphere of it in water has no strong, clear peak between 0.5 and 5 eV, but rises to 73 μm² per μm³ by 5 eV. The sphere's plasmon needs ε₁ near −3.5 and a small ε₂.", "From 3.68 eV to 4.17 eV, ε₁ is negative for one polarisation and positive for another, and that is the widest of several such stretches. But to count as hyperbolic it has to be larger in size than ε₂ in both, and no such range is 0.05 eV wide. Within that stretch it comes nearest at 3.85 eV, where ε is 2.0 + 10i across c and −2.5 + 13i along c."]}, "run_times": {"this_property": ["r²SCAN single point with independent-particle optics (10 atoms, 256 k-points, 102 empty bands, k·p interpolation between the k-points): 54 min on 4 vCPUs (AMD EPYC)."]}}